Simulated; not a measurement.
{"formula": "ZrCu4Ag", "space_group": "F-43m", "property": "orbital make-up of the electronic states", "method": {"name": "r²SCAN, with Löwdin's projections of the states", "program": "our DFT code", "known_error": "In our tests on 61 crystals, our DFT code and VASP agreed within 0.05 eV on a centre and 1 point on a share nine times in ten, but another choice of orbitals often changes a share by 10 to 60% of itself, and typically moves a centre by 0.1 eV, or by 0.3 for an early metal's d and 0.7 for a metal's p."}, "notes": ["Our DFT code projects the states on free atoms' orbitals, made orthogonal by Löwdin's method, and our own script averages over energy, so counts and shares are approximate.", "A shell's centre is the mean energy of the middle 80% of its filled states, over all its element's atoms, and its marks are the means around their 10% and 90% points. Its count includes its share of the bonds, so a formally empty shell has one too.", "Energies are from the Fermi level, and states are counted down to −12 eV, or −17 for Zr 4d. A shell may have gaps between its marks, so its centre is a mean and needn't be a level. Weight in a distant band can pull a mark far out, and the centre too.", "Densities of states are of both spins, and are converged to about 5%, except beside narrow peaks and in dips. Those at the Fermi level are averaged over about 0.1 eV, so beside a steep edge they take in its tail."], "caution": "Some of these results are doubtful; see the notes after them.", "values": {"filled_shells": {"Zr 4d": {"electrons_per_atom": 3.3, "centre_eV": -2.68, "lower_mark_eV": -5.8, "upper_mark_eV": -0.4}, "Cu 3d": {"electrons_per_atom": 9.7, "centre_eV": -3.26, "lower_mark_eV": -4.6, "upper_mark_eV": -2.1}, "Ag 4d": {"electrons_per_atom": 9.7, "centre_eV": -5.36, "lower_mark_eV": -6.1, "upper_mark_eV": -3.4}}, "states_at_the_fermi_level_per_eV_per_atom": 0.61, "mean_states_per_eV_per_atom_in_ranges_from_the_fermi_level": {"−1.5 to 0 eV": 0.41, "−0.3 to 0 eV": 0.5, "0 to 0.3 eV": 0.49, "0 to 1.5 eV": 0.54}, "shares_at_the_fermi_level_percent": {"Zr 4d": 32, "Cu 3d": 17, "Ag 4d": 2, "the rest": 49}, "states_at_the_fermi_level_per_eV_per_atom_of_its_element": {"Zr 4d": 1.19, "Cu 3d": 0.16, "Ag 4d": 0.061}}, "structure": {"cell": {"a": 6.935}, "sites": [["Zr", "4a", 0, 0, 0], ["Cu", "16e", 0.6245, 0.6245, 0.6245], ["Ag", "4c", 0.25, 0.25, 0.25]], "relaxed_in": "r²SCAN", "starting_structure": "a calculated one from the Materials Project"}, "ground_state": {"method": "r²SCAN", "program": "our DFT code", "energy_above_hull_meV_per_atom": 0, "magnetic_order": "none"}, "notes_on_the_results": {"notes": ["Within 1.5 eV of the Fermi level the density of states, per eV and atom and averaged over about 0.1 eV, is highest (1.26) at +1.40 eV. Within 1.5 eV of the Fermi level it is lowest (0.12) at +0.45 eV.", "The rest of the states lies in shells that aren't named, such as most elements' outer s, or in no orbital, as between the atoms. At the Fermi level it is so large that the named shells are a poor description. Most metals' empty p shells aren't projected on, so their neighbours' counts and shares take in part of that weight."]}, "run_times": {"this_property": ["Our DFT code, r²SCAN single point with density of states (6 atoms, 9×9×9 k-mesh, 16×16×16 k-mesh for the density of states): 22 s on 4 vCPUs (AMD EPYC)."]}}